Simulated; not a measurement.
{"formula": "ZnNiF5", "space_group": "C2/c", "property": "electric field gradients and quadrupole couplings", "method": {"name": "r²SCAN+U (U = 2.4 eV on Ni)", "program": "our DFT code", "known_error": "In our tests on 74 crystals, none a known magnet or with a U, 83 quadrupole couplings lay typically 10% from the measured ones, but small ones can be far off, and in four salts with nearly degenerate d orbitals Fe's Mössbauer splittings were mostly 1.6 to 3 times too large."}, "notes": ["The gradients are for atoms at rest. Vzz is the tensor's principal value of largest size. A coupling is the size of eQVzz/h, for the isotope's tabulated quadrupole moment Q (Stone, IAEA, INDC(NDS)-0833, 2021). A site's number counts its element's sites in the structure's order.", "The gradient at Ni is less sure than the known error says. In our repeats of gradients over 0.3 × 10²¹ V/m² that passed our other checks, our DFT code's and VASP's sizes differed by over a quarter at 17 of 48 sites of Ni and 12 of 44 of Ir, against 4% of all others.", "The gradients are those of the magnetic state, whose order, uneven filling of the orbitals or slight distortion can give a site a gradient or an asymmetry that the structure's symmetry forbids. Where it makes a site's atoms differ, the largest is given. An NQR line leaves out the hyperfine field of that order, which would split it.", "The remaining notes are on the crystal's structure and ground state.", "In our tests on five chlorides and bromides, the gap in r²SCAN with a U was up to 1.5 eV too narrow. We have tested no fluoride, whose gap may be several eV too narrow.", "r²SCAN+U can choose the wrong magnetic order, or give one to a crystal that really has none."], "caution": "The crystal's structure or ground state is in some doubt; see the notes after the results.", "values": {"sites": {"Zn": {"Vzz_1e21_V_per_m2": 4.34, "asymmetry": 0.03, "Vzz_axis": "along c", "isotope": "67Zn", "quadrupole_coupling_size_MHz": 12.8, "highest_NQR_line_MHz": 3.84}, "Ni": {"Vzz_1e21_V_per_m2": -9.52, "asymmetry": 0.15, "isotope": "61Ni", "quadrupole_coupling_size_MHz": 37.3, "highest_NQR_line_MHz": 18.7}, "F1": {"Vzz_1e21_V_per_m2": -11.3, "asymmetry": 0.29}, "F2": {"Vzz_1e21_V_per_m2": 16.9, "asymmetry": 0.38}, "F3": {"Vzz_1e21_V_per_m2": 21.7, "asymmetry": 0.04}}}, "structure": {"cell": {"a": 8.379, "b": 5.846, "c": 7.504, "beta": 117.64}, "sites": [["Zn", "4e", 0, 0.4667, 0.25], ["Ni", "4a", 0, 0, 0], ["F", "4e", 0, 0.123, 0.25], ["F", "8f", 0.0352, 0.2993, 0.9596], ["F", "8f", 0.239, 0.0482, 0.64]], "relaxed_in": "r²SCAN+U (U = 2.4 eV on Ni)", "starting_structure": "a calculated one from the Materials Project"}, "ground_state": {"method": "r²SCAN+U", "program": "our DFT code", "energy_above_hull_meV_per_atom": 31, "magnetic_order": "antiferromagnetic"}, "notes_on_the_results": {"notes": ["The remaining notes are on the crystal's structure and ground state.", "The electrons with a U may settle in several states, and this is the lowest that a search found in this cell."]}, "run_times": {"this_property": ["Our DFT code, r²SCAN+U single point with electric field gradients (28 atoms, 144 k-points, spin-polarised): 65 s on 16 vCPUs (AMD EPYC)."]}}